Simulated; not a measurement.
{"formula": "Ag5MnCl12", "space_group": "C2/m", "property": "plasma frequency and Fermi velocity", "method": {"name": "r²SCAN+rVV10", "program": "The DFT code and BoltzTraP2 26.3.1", "known_error": "In our tests on 28 metals, its plasma frequencies missed the measured ones by 13% in the median and were mostly too high, most of all in the magnets Fe and FeSn, at 1.7 and 2.6 times the measured."}, "notes": ["BoltzTraP2 interpolated the bands from 397 irreducible k-points. The sums over the Fermi surface are at 300 K, without spin–orbit coupling. The plasma frequency is Drude's, unscreened. All electrons are taken to have one mean free path λ, which isn't calculated. Correlations that make electrons heavier are left out.", "These are the figures of the magnetic order that is given, and can change much with that order.", "The remaining notes are on the crystal's structure and ground state.", "Without a U, r²SCAN+rVV10 can turn an insulating oxide or halide with moments into a metal.", "r²SCAN+rVV10 can give a metal moments that are too large, or that the real one lacks, and can choose the wrong order."], "caution": "Some of these results are doubtful; see the notes after them.", "structure": {"cell": {"a": 6.422, "b": 11.583, "c": 11.5, "beta": 103.56}, "sites": [["Ag", "2a", 0, 0, 0], ["Ag", "4g", 0, 0.3319, 0], ["Ag", "4h", 0, 0.1707, 0.5], ["Mn", "2d", 0, 0.5, 0.5], ["Cl", "4i", 0.261, 0, 0.6192], ["Cl", "4i", 0.3593, 0, 0.1238], ["Cl", "8j", 0.1412, 0.1671, 0.8694], ["Cl", "8j", 0.1931, 0.3601, 0.6198]], "relaxed_in": "r²SCAN+rVV10", "starting_structure": "a calculated one from the Alexandria database"}, "values": {"plasma_frequency_eV": 0.24, "rms_fermi_velocity_1e5_m_per_s": 0.75, "resistivity_times_mean_free_path_1e-16_ohm_m2": 688, "lowest_plasma_frequency_eV": 0.13, "highest_plasma_frequency_eV": 0.32, "resistivity_times_mean_free_path_along_best_axis_1e-16_ohm_m2": 420, "resistivity_times_mean_free_path_along_worst_axis_1e-16_ohm_m2": null, "spin_polarisation_of_current_percent": 80}, "ground_state": {"method": "r²SCAN+rVV10", "program": "dft", "energy_above_hull_meV_per_atom": 40, "magnetic_order": "ferrimagnetic"}, "notes_on_the_results": {"notes": ["The plasma frequency is 0.32 eV at 6° from a, 0.23 along b and 0.13 at 6° from the normal to the ab plane, with a root mean square of 0.24.", "The resistivity times λ is 420 × 10⁻¹⁶ Ω m² at 5° from a, 698 along b and 1800 at 5° from the normal to the ab plane, with a harmonic mean of 688. A product of over 999 isn't given as a value, since it is only rough, and the k-mesh's noise can make it far too low.", "The mean plasma frequency is 0.08 eV for the spin of the positive moments and 0.23 eV for the spin of the negative moments, which add in squares. In these sums the two spins have 0.01 and 0.08 states per eV and atom, with root-mean-square velocities of 0.77 and 0.75 × 10⁵ m/s. With one relaxation time, the current's spin polarisation is 80%, in favour of the spin of the negative moments.", "A plasma frequency under 0.2 eV may be mostly the k-mesh's noise.", "In this method it has few carriers, whose number rests on a slight overlap of the bands, so these figures are only rough."]}, "run_times": {"this_property": ["r²SCAN+rVV10 single point with band energies, 6 runs (18 atoms, 320 k-points, spin-polarised): from 58 s (bands at 198 k-points) to 1.8 min (bands at 320 k-points) on 16 vCPUs (Intel Xeon), summing to 7.8 min.", "BoltzTraP2, band interpolation and Boltzmann transport, 3 runs (18 atoms): from 4 s (15 bands, 160 irreducible k-points) to 5 s (15 bands, 397 irreducible k-points) on 4 vCPUs (AMD EPYC), summing to 14 s.", "Together these used 2.1 vCPU-hours."]}}